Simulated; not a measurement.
{"formula": "La16Co5Ir3", "space_group": "Cm", "property": "orbital make-up of the electronic states", "method": {"name": "r²SCAN, with Löwdin's projections of the states", "program": "our DFT code", "known_error": "In our tests on 61 crystals, our DFT code and VASP agreed within 0.05 eV on a centre and 1 point on a share nine times in ten, but another choice of orbitals often changes a share by 10 to 60% of itself, and typically moves a centre by 0.1 eV, or by 0.3 for an early metal's d and 0.7 for a metal's p."}, "notes": ["Our DFT code projects the states on free atoms' orbitals, made orthogonal by Löwdin's method, and our own script averages over energy, so counts and shares are approximate.", "A shell's centre is the mean energy of the middle 80% of its filled states, over all its element's atoms, and its marks are the means around their 10% and 90% points. Its count includes its share of the bonds, so a formally empty shell has one too.", "Energies are from the Fermi level, and states are counted down to −12 eV, or −17 for La 5d. A shell may have gaps between its marks, so its centre is a mean and needn't be a level. Weight in a distant band can pull a mark far out, and the centre too.", "Densities of states are of both spins, and are converged to about 5%, except beside narrow peaks and in dips. Those at the Fermi level are averaged over about 0.1 eV, so beside a steep edge they take in its tail.", "The rest of the states lies in shells that aren't named, such as most elements' outer s, or in no orbital, as between the atoms. Most metals' empty p shells aren't projected on, so their neighbours' counts and shares take in part of that weight.", "The d shell of La is wide enough to take in part of the neighbours' states, so its weight in the filled states and at the Fermi level can be too high.", "The f shell of La is empty in the free atom, so its count is mixed in from other states, and its weight in the filled states and at the Fermi level depends much on the projection.", "These states are calculated without spin–orbit coupling, which would split Ir 5d.", "The remaining notes are on the crystal's structure and ground state.", "r²SCAN puts the magnetic metals Cr, Fe and Co too low in energy beside many of their compounds, so one that has been made can seem unstable, most of all where that element is among its competing phases."], "caution": "The crystal's structure or ground state is in some doubt; see the notes after the results.", "values": {"filled_shells": {"La 5d": {"electrons_per_atom": 2.1, "centre_eV": -1.79, "lower_mark_eV": -3.3, "upper_mark_eV": -0.3}, "La 4f": {"electrons_per_atom": 0.2, "centre_eV": -1.7, "lower_mark_eV": -3.1, "upper_mark_eV": -0.3}, "Co 3d": {"electrons_per_atom": 8.0, "centre_eV": -1.62, "lower_mark_eV": -2.1, "upper_mark_eV": -1.2}, "Ir 5d": {"electrons_per_atom": 8.0, "centre_eV": -2.97, "lower_mark_eV": -3.4, "upper_mark_eV": -2.1}}, "states_at_the_fermi_level_per_eV_per_atom": 0.89, "mean_states_per_eV_per_atom_in_ranges_from_the_fermi_level": {"−1.5 to 0 eV": 0.99, "−0.3 to 0 eV": 0.66, "0 to 0.3 eV": 1.09, "0 to 1.5 eV": 1.46}, "shares_at_the_fermi_level_percent": {"La 5d": 68, "Co 3d": 6, "La 4f": 6, "Ir 5d": 2, "the rest": 18}, "states_at_the_fermi_level_per_eV_per_atom_of_its_element": {"La 5d": 0.91, "La 4f": 0.086, "Co 3d": 0.28, "Ir 5d": 0.11}}, "structure": {"cell": {"a": 14.144, "b": 8.255, "c": 13.153, "beta": 90.58}, "sites": [["La", "2a", 0, 0, 0], ["La", "2a", -0.0052, 0, 0.5045], ["La", "2a", 0.1596, 0, 0.774], ["La", "2a", 0.3117, 0, 0.2796], ["La", "2a", 0.4716, 0, 0.5229], ["La", "2a", 0.5068, 0, 0.0244], ["La", "2a", 0.6517, 0, 0.7809], ["La", "2a", 0.8132, 0, 0.2657], ["La", "4b", 0.0702, 0.2443, 0.2756], ["La", "4b", 0.2314, 0.2682, 0.0176], ["La", "4b", 0.2417, 0.2304, 0.5238], ["La", "4b", 0.4127, 0.2485, 0.7745], ["Co", "2a", 0.1535, 0, 0.3977], ["Co", "2a", 0.3216, 0, 0.6623], ["Co", "2a", 0.6573, 0, 0.1605], ["Co", "4b", 0.0755, 0.2504, 0.8947], ["Ir", "2a", 0.8253, 0, 0.8908], ["Ir", "4b", 0.4005, 0.2527, 0.3918]], "relaxed_in": "r²SCAN", "starting_structure": "a calculated one from the Alexandria database"}, "ground_state": {"method": "r²SCAN", "program": "our DFT code", "energy_above_hull_meV_per_atom": 86, "magnetic_order": "ferrimagnetic"}, "notes_on_the_results": {"notes": ["Within 1.5 eV of the Fermi level the density of states, per eV and atom and averaged over about 0.1 eV, is highest (3.20) at the lower end of that range. Within 1.5 eV of the Fermi level it is lowest (0.48) at −0.60 eV.", "The remaining notes are on the crystal's structure and ground state.", "DFT often gives a metal weak moments that the real one lacks, so this one's may not be real."]}, "run_times": {"this_property": ["Our DFT code, r²SCAN single point with density of states, with its SCF unconverged (24 atoms, 75 k-points, 405-point k-mesh for the density of states, spin-polarised): 27 min on 16 vCPUs (Intel Xeon).", "Our DFT code, r²SCAN single point with density of states (24 atoms, 75 k-points, 405-point k-mesh for the density of states, spin-polarised): 40 min on 32 vCPUs (Intel Xeon).", "Together these used 29 vCPU-hours."]}}